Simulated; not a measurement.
{"formula": "MnCr(PO4)2", "space_group": "P2_1/m", "property": "magnetic ground state among collinear orders", "method": {"name": "r²SCAN+U (U = 1.7 eV on Mn and 1 eV on Cr)", "program": "dft", "known_error": "On oxides and halides with a U in our tests, it told rightly whether a magnet has a net moment or is an antiferromagnet in 158 of 184, missed measured ordered moments by 0.3 μB on average, and gave an order to 10 of 11 that really have none. Its competing phases and elements may have used any of our builds. Put on one zero, their energies agreed within 0.13 meV per atom in nine of ten, but about one magnetic run in fifty ended in another state."}, "notes": ["The moments are spins alone, and a site's is that within a sphere whose radius is about 0.4 of its atom's shortest bond.", "In our tests on oxides, the gap in r²SCAN with a U missed measured ones by 0.5 eV on average, and was about as often too wide as too narrow."], "caution": "Some of these results are doubtful; see the notes after them.", "values": {"magnetic_order": "antiferromagnetic", "kind_of_order_is_decided_in_this_method": true, "net_moment_μB_per_formula_unit": 0.0, "site_moments_μB": {"Mn": [3.28, -3.28], "Cr": [2.4, -2.4]}, "list_of_orders": [{"order": "the ground state's order (spins opposed in all of the Cr–Mn pairs at 3.70 Å, all at 3.83 Å, none at 5.11 Å and none at 5.17 Å)", "energy_meV_per_magnetic_atom": -5.0}, {"order": "spins opposed in all of the Cr–Mn pairs at 3.70 Å, all at 3.83 Å, none at 5.11 Å and all at 5.17 Å", "energy_meV_per_magnetic_atom": -4.1}, {"order": "spins opposed in none of the Cr–Mn pairs at 3.70 Å, all at 3.83 Å, none at 5.11 Å and all at 5.17 Å", "energy_meV_per_magnetic_atom": -3.4}, {"order": "spins opposed in all of the Cr–Mn pairs at 3.70 Å, all at 3.83 Å, all at 5.11 Å and none at 5.17 Å", "energy_meV_per_magnetic_atom": -2.8}, {"order": "Cr opposed to Mn (spins opposed in all of the Cr–Mn pairs at 3.70 Å, all at 3.83 Å, all at 5.11 Å and all at 5.17 Å)", "energy_meV_per_magnetic_atom": -1.8}, {"order": "parallel spins", "energy_meV_per_magnetic_atom": 0}]}, "structure": {"cell": {"a": 4.744, "b": 5.758, "c": 9.669, "beta": 91.8}, "sites": [["Mn", "2e", 0.0762, 0.25, 0.224], ["Cr", "2e", 0.4425, 0.25, 0.7262], ["P", "2e", 0.619, 0.25, 0.4101], ["P", "2e", 0.8914, 0.25, 0.9094], ["O", "2e", 0.2029, 0.25, 0.8854], ["O", "2e", 0.2977, 0.25, 0.3839], ["O", "2e", 0.6751, 0.25, 0.5648], ["O", "2e", 0.8378, 0.25, 0.0638], ["O", "4f", 0.2406, 0.5397, 0.6626], ["O", "4f", 0.2703, 0.5454, 0.1651]], "relaxed_in": "r²SCAN+U (U = 1.7 eV on Mn and 1 eV on Cr)", "starting_structure": "a calculated one from the Materials Project"}, "ground_state": {"method": "r²SCAN+U", "program": "dft", "energy_above_hull_meV_per_atom": 26}, "notes_on_the_results": {"notes": ["By their coarse meshes of k-points, the list's energies can be several meV off.", "Spins are opposed in all of the Cr–Mn pairs at 3.70 Å and in all at 3.83 Å. The spins form alternating (010) layers, 2.9 Å apart.", "This is the lowest state found from 26 collinear starts. The list's distances and energies, per Mn or Cr atom, are from rougher runs with fewer k-points, on the structure relaxed from parallel spins. With the two compared states relaxed and with the full k-points, this state lies 5.3 meV per Mn or Cr atom below parallel spins. The list leaves out further states, from −2.5 up.", "The electrons with a U may settle in several states, and this is the lowest that a search found in this cell."]}}